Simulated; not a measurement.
{"formula": "SnSiSe3", "space_group": "P2_1/c", "property": "point defect", "of": {"defect": "Se on Si's site"}, "method": {"name": "r²SCAN+rVV10 supercell at one k-point, searched from several starting structures in PBEsol, corrected for its size, and set against HSE06's band edges", "program": "VASP 6.6.1, with our DFT code for the band edges and the permittivity, and pydefect 0.10.1 for the correction", "known_error": "This sort of defect wasn't checked systematically, but donors' levels deeper than 0.1 eV were 0.4 eV from measured ones on average, and anion vacancies' 0.6 eV, and localised holes were up to 0.8 eV too deep; formation energies were 0.5 eV off for Schottky and Frenkel pairs, nearly all in halides, and a like calculation of neutral oxygen vacancies was 0.8 eV off."}, "notes": ["Charges from +2 to −4 were calculated, in a supercell of 60 atoms whose images lie 10.9 Å apart. There, at one mean-value k-point, away from Γ, VASP relaxed 28 defect structures with PBEsol, and then, with r²SCAN+rVV10, the best at each charge that the defect held. A relaxation stops, often at its first step in the second functional, once it is predicted to gain under 4 meV more in the first or 8 meV in the second, and that gain is counted. One that runs out of steps may have up to 50 meV left. The size correction (after Kumagai and Oba) uses a static permittivity of 9 to 29 by axis.", "The remaining notes are on the crystal's structure and ground state.", "The gap in r²SCAN+rVV10 is typically 20 to 30% too narrow, by our tests."], "caution": "Some of these results are doubtful; see the notes after them.", "values": {"host_band_gap_eV": 2.21, "stable_charges": [2, 0, -1, -2, -3, -4], "further_charges_may_be_stable": true, "transition_levels": [{"charges": "+2/0", "above_valence_band_eV": 0.4, "below_conduction_band_eV": 1.81}, {"charges": "0/-1", "above_valence_band_eV": null, "below_conduction_band_eV": null}, {"charges": "-1/-2", "above_valence_band_eV": 1.09, "below_conduction_band_eV": 1.12, "kind": "hole localised at the defect"}, {"charges": "-2/-3", "above_valence_band_eV": 1.27, "below_conduction_band_eV": 0.94}, {"charges": "-3/-4", "above_valence_band_eV": 1.35, "below_conduction_band_eV": 0.86}], "formation_energy_with_fermi_level_at_valence_band_top_eV": {"+2": 1.63, "0": 2.43, "-1": 3.3, "-2": 4.39, "-3": 5.66, "-4": 7.0}, "formation_energy_with_fermi_level_in_mid_gap_eV": 2.18, "growth_for_these_energies": {"favours_the_defect": "most", "chemical_potentials_from_elements_at_0_K_eV": {"Se": -0.37, "Si": -0.77}, "in_equilibrium_with": ["the phases into which the crystal would decompose, in its place", "solid SiSe₂ (structure by analogy)", "solid SnSe from the Materials Project", "solid SnSe₂ from the Materials Project"]}, "opposite_growth": {"chemical_potentials_from_elements_at_0_K_eV": {"Se": -0.76, "Si": 0.0}, "in_equilibrium_with": ["the phases into which the crystal would decompose, in its place", "elemental Si", "solid SiSe₂ (structure by analogy)"], "adds_to_formation_energy_eV": 1.15}, "unpaired_electrons": {"+2": 0, "0": 0, "-1": 1, "-2": 0, "-3": 1, "-4": 0}}, "structure": {"cell": {"a": 7.502, "b": 10.893, "c": 7.007, "beta": 105.83}, "sites": [["Sn", "4e", 0.1307, 0.0617, 0.2821], ["Si", "4e", 0.3125, 0.7151, 0.4887], ["Se", "4e", 0.0481, 0.6756, 0.9072], ["Se", "4e", 0.23, 0.5156, 0.4224], ["Se", "4e", 0.5102, 0.7237, 0.8065]], "relaxed_in": "r²SCAN+rVV10", "starting_structure": "a calculated one from the Alexandria database"}, "ground_state": {"method": "r²SCAN+rVV10", "program": "our DFT code", "energy_above_hull_meV_per_atom": 10, "magnetic_order": "none"}, "notes_on_the_results": {"notes": ["Aligned by the mean electrostatic potential, HSE06's valence-band top lies 0.17 eV below r²SCAN+rVV10's, and its conduction-band bottom 0.19 eV above r²SCAN+rVV10's, whose gap is 1.84 eV with the supercell's settings. These values leave out spin–orbit coupling, which narrows the ground state's gap by 0.04 eV. Unless it is said below, a deep level stays put while those edges move, so its depth changes by that edge's shift.", "The level (+2/0) is where those two charges cross, but the charge +1 may be stable between them, since its electron might trap itself in so polar a crystal, and no distortion that would trap it was calculated. The charge of 0 may not be stable at all, since the state at a charge of +1 may lie lower. The level (0/−1) isn't settled, since if the localised hole comes out too deep, it comes out too near the valence band. The crossing (0/−2) doesn't depend on that, and lies 0.98 eV above the valence-band top. At the level (−1/−2) the hole is localised on a pair of Se that were 3.35 Å apart. Its energy is taken from the orbital that it empties, in the distorted cell with that orbital filled, since r²SCAN would spread it out, and moves with the valence-band top from r²SCAN to HSE06. In our tests holes that spread this far over their neighbours came out 0.2 to 0.3 eV too deep in a cell of the usual size.", "At a charge of +2, it has 3 Se at 2.34 to 2.42 Å, where Si had 4 Se at 2.25 to 2.32 Å (of which 1 Se is now 3.28 Å away), and one Se atom has moved 1.1 Å away from the defect's site. At a charge of 0, it has 4 Se at 2.40 to 2.89 Å, where Si had 4 Se at 2.25 to 2.32 Å. At a charge of −2, it has 3 Se at 2.38 to 2.76 Å, where Si had 4 Se at 2.25 to 2.32 Å (of which 1 Se is now 3.35 Å away), and lies 0.8 Å off the site. At a charge of −3, with one unpaired electron and 41% of the atoms' spin on two Se, it has 1 Se at 2.32 Å and 1 Sn at 2.80 Å, where Si had 4 Se at 2.25 to 2.32 Å (of which 3 Se are now 3.08 to 3.66 Å away), and lies 1.6 Å off the site, and one Se atom has moved 1.1 Å away from the defect's site. At a charge of −4, it has 1 Se at 2.38 Å and 1 Si at 2.54 Å, where Si had 4 Se at 2.25 to 2.32 Å (of which 3 Se are now 2.96 to 3.73 Å away), and lies 1.5 Å off the site, and one Se atom has moved 0.9 Å away from the defect's site. At a charge of −1 the defect has the localised hole. It is shared by two Se, which close from 3.35 to 3.04 Å and hold 35% and 22% of its orbital.", "These energies put the crystal 10 meV per atom above its competing phases of other formulas, which is within the functional's error, so it is taken as level with them, which narrows the chemical potentials' range or fixes them.", "The following capture's numbers are only for information, and aren't settled, since the carrier is loosely trapped, and in GaN such a one's emission came out 0.8 eV too low. At a charge of −1 the defect can capture an electron from the conduction-band bottom, which frees 1.12 eV. The atoms then move, by 4.2 amu^½ Å in mass-weighted distance, and give 0.36 eV to phonons, so the emission peaks at 0.76 eV. Of that relaxation, 0.12 eV is the correction for the cell's size, mostly for the ions' polarisation beyond it. The motion and its forces are only those within the cell. By the forces that set off that motion, the phonons' mean energy is 22 meV, and so the Huang–Rhys factor is 16. That makes the band 0.21 eV wide at half its height in the cold, and 0.33 eV at 300 K. The two states' parabolas cross 0.40 eV up, which is the classical barrier to capture without light. Any error in HSE06's gap passes into these energies.", "These further numbers aren't settled. With a calculated band mass of 0.64 free-electron masses, a hydrogen-like model would bind the electron at a charge of +1 by roughly 0.13 eV.", "These numbers aren't settled, and are only for information. Counted from the valence-band top, the runs put the level (0/−1) at 0.87 eV.", "With the Fermi level less than 0.46 eV below the conduction-band bottom its energy is below zero, so it would form until it had pushed the Fermi level back.", "The charges −1, −2 and −3 are stable by 0.11 eV at most, which is within this method's error, so they may not all be stable. Only the nearest neighbours are listed, so longer bonds may be left out."]}, "run_times": {"this_property": ["Our DFT code, r²SCAN single point (20 atoms, 20 k-points): 14 s on 4 vCPUs (AMD EPYC).", "Our DFT code, r²SCAN single point (20 atoms, 90 k-points): 15 s on 16 vCPUs (AMD EPYC).", "Our DFT code, r²SCAN single point with band energies, 6 runs (20 atoms): from 10 s (20 k-points, bands at 15 k-points) to 21 s (20 k-points, bands at 62 k-points) on 16 vCPUs, summing to 86 s.", "Our DFT code, r²SCAN single point with band energies (20 atoms, 20 k-points, bands at 4 k-points): 18 s on 4 vCPUs (AMD EPYC).", "Our DFT code, HSE06 single point with band energies (20 atoms, 20 k-points, bands at 4 k-points): 3.2 min on 32 vCPUs (Intel Xeon).", "Our DFT code, r²SCAN DFPT Γ-point phonons, permittivity and Born charges with their ground state (20 atoms, 36 k-points, further k-points of its own for the field's response): 4.3 min on 16 vCPUs (Intel Xeon).", "pydefect, finite-size charge corrections, 31 runs: 2 to 3 s each on 4 vCPUs, summing to 73 s.", "Its runs, timed or not, include those on the perfect crystal, and any on an element, but not those behind its hull of competing phases."]}}